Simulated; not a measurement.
{"formula": "La6PtO12", "space_group": "R-3", "property": "magnetic ground state among collinear orders", "method": {"name": "r²SCAN", "program": "dft", "known_error": "On insulators without a U in our tests, it told rightly whether a magnet has a net moment or is an antiferromagnet in 124 of 135, missed measured ordered moments by 0.4 μB on average, and gave an order to 9 of 22 that really have none. Its competing phases and elements may have used one too. Put on one zero, their energies agreed within 0.13 meV per atom in nine of ten, but about one magnetic run in fifty ended in another state."}, "notes": ["The moments are spins alone, and a site's is that within a sphere whose radius is about 0.4 of its atom's shortest bond.", "A label such as O2 counts that element's sites, in the structure's order.", "The values with spin–orbit coupling rest on a further run, with no atom moved and the spins started along c. All the others leave it out.", "The ground state's two gaps alone don't show whether spin–orbit coupling has inverted the bands.", "The magnetic orders were compared without spin–orbit coupling, which is strong on Pt, and can change which is lowest."], "caution": "Some of these results are doubtful; see the notes after them.", "structure": {"cell": {"a": 10.319, "c": 9.938}, "sites": [["La", "18f", 0.0478, 0.2557, 0.6488], ["Pt", "3a", 0, 0, 0], ["O", "18f", 0.0377, 0.2279, 0.405], ["O", "18f", 0.0432, 0.1802, 0.894]], "relaxed_in": "r²SCAN", "starting_structure": "a calculated one from the Alexandria database"}, "values": {"magnetic_order": "ferromagnetic", "kind_of_order_is_decided_in_this_method": true, "net_moment_μB_per_formula_unit": 2.0, "magnetisation_T": 0.076, "site_moments_μB": {"Pt": 0.62, "O2": [0.27, 0.09]}, "with_spin_orbit": {"sizes_of_spin_moments_μB": {"Pt": 0.48, "O": {"from": 0.01, "to": 0.23}}, "net_spin_moment_μB_per_formula_unit": 1.6}, "without_it_on_the_same_k_points": {"sizes_of_spin_moments_μB": {"Pt": 0.62, "O": {"from": 0.01, "to": 0.27}}, "net_spin_moment_μB_per_formula_unit": 2.0}, "list_of_orders_from_another_structure_or_filling": [{"order": "parallel spins", "energy_meV_per_magnetic_atom": 0}, {"order": "spins opposed in none of the Pt–Pt pairs at 6.78 Å and half at 6.83 Å", "energy_meV_per_magnetic_atom": 1.3}, {"order": "spins opposed in all of the Pt–Pt pairs at 6.78 Å and none at 6.83 Å", "energy_meV_per_magnetic_atom": 1.8}, {"order": "spins opposed in all of the Pt–Pt pairs at 6.78 Å and all at 6.83 Å", "energy_meV_per_magnetic_atom": 4.1}]}, "ground_state": {"method": "r²SCAN", "program": "dft", "energy_above_hull_meV_per_atom": 51}, "notes_on_the_results": {"notes": ["By their coarse meshes of k-points, the list's energies can be several meV off.", "The runs in the list of orders had another structure, spin state or filling of the orbitals than the ground state, so their energies don't measure the coupling of its spins.", "This is the lowest state found from 12 collinear starts. The list's distances and energies, per Pt, are from rougher runs with fewer k-points, on one structure close to the final one. With the two compared states relaxed and with the full k-points, the best other state lies 1.3 meV per Pt higher.", "Parallel spins gain 30 meV per Pt on leaving the crystal's symmetry, under which the electrons share a degenerate level's orbitals equally. That comes from filling some of those orbitals rather than others, together with the distortion, and mostly from the filling if the atoms hardly move.", "A distortion to a lower symmetry strains the crystal by up to 0.5% and shifts atoms by up to 0.06 Å, which is averaged out in the structure that is given. Before that averaging, Pt has 6 O (2 at 1.93 and 4 at 2.01 Å).", "Without a U, the gap in r²SCAN of a compound with moments on an open d shell can be several times too narrow.", "By the formula's charges, its Pt has four 5d electrons, and in an octahedron spin–orbit coupling usually leaves such an ion with no moment (J = 0). So the real crystal may well have no moments on Pt, and no order of them. In our tests K₂OsBr₆ and Ba₂YIrO₆ kept their moments even with the coupling, though both are really non-magnetic (Warzanowski et al., doi:10.1103/PhysRevB.108.125120, 2023; and Hammerath et al., arXiv:1707.06027, 2017)."]}}